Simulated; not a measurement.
{"formula": "KLiMn(CO3)(PO4)", "space_group": "P2_1", "property": "band gap", "method": {"name": "HSE06, without phonons or spin–orbit coupling", "program": "dft", "known_error": "In our tests on 44 magnetic insulators of 3d metals, HSE06 missed the measured gap, mostly an edge of absorption, by 0.7 eV on average, and was usually too wide."}, "notes": ["Whether the gap is direct is judged in the zone of the magnetic cell, which is twice as large as the crystal's primitive cell and folds its bands.", "Excitations within a partly filled d shell can absorb light far below this gap.", "The remaining notes are on the crystal's structure and ground state.", "r²SCAN+U can choose the wrong magnetic order, or give one to a crystal that really has none."], "structure": {"cell": {"a": 5.064, "b": 6.146, "c": 10.355, "beta": 91.43}, "sites": [["K", "2a", 0.1984, 0, 0.2289], ["Li", "2a", 0.179, 0.5337, 0.0709], ["Mn", "2a", 0.2276, 0.0909, 0.632], ["C", "2a", 0.2641, 0.1768, 0.9031], ["P", "2a", 0.3183, 0.5956, 0.5589], ["O", "2a", 0.1065, 0.1012, 0.8097], ["O", "2a", 0.1427, 0.2399, 0.0039], ["O", "2a", 0.1645, 0.6006, 0.4323], ["O", "2a", 0.2601, 0.399, 0.6475], ["O", "2a", 0.26, 0.7865, 0.6513], ["O", "2a", 0.381, 0.0931, 0.4671], ["O", "2a", 0.4903, 0.6837, 0.1102]], "relaxed_in": "r²SCAN+U (U = 1.7 eV on Mn)", "starting_structure": "a calculated one from the Alexandria database"}, "values": {"band_gap_eV": 3.57, "gap_type": "indirect", "least_direct_gap_eV": 3.7, "sizes_of_the_largest_moments_within_atomic_spheres_μB": {"Mn": 3.3}}, "ground_state": {"method": "r²SCAN+U", "program": "dft", "energy_above_hull_meV_per_atom": 14, "band_gap_eV": 2.03, "magnetic_order": "antiferromagnetic"}, "run_times": {"this_property": ["HSE06 single point with band energies (48 atoms, 12 k-points, bands at 4 k-points, spin-polarised): 3.0 min on 32 vCPUs (Intel Xeon)."]}}